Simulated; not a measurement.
{"formula": "MgS", "space_group": "R3m", "property": "surface energy and band edges", "of": {"face": "(1 0 -1 1)", "terminations": ["half a plane of Mg, with S at 0.22 Å, Mg at 0.58 Å, S at 0.79 Å and Mg at 1.44 Å beneath it as cut", "half a plane of Mg, with S at 1.23 Å beneath it as cut"]}, "method": {"name": "r²SCAN on a slab", "program": "dft"}, "notes": ["The cut leaves half of one plane on each side, and a face that ends in a whole plane can have very different values.", "The cut breaks 9.5 Mg–S (2.45 to 2.46 Å) bonds per nm², for the two new faces together.", "The slab's two sides differ, so its energy and stress are their means, and any pair of numbers is in the order of the terminations.", "The slab is bare and stoichiometric. A learned potential (PET-OMat) chose its cut.", "The remaining notes are on the crystal's structure and ground state.", "The gap in r²SCAN is typically 20 to 30% too narrow, by our tests."], "caution": "Some of these results are doubtful; see the notes after them.", "structure": {"cell": {"a": 4.015, "c": 39.012}, "sites": [["Mg", "3a", 0, 0, 0], ["Mg", "3a", 0, 0, 0.1662], ["Mg", "3a", 0, 0, 0.4164], ["Mg", "3a", 0, 0, 0.5831], ["S", "3a", 0, 0, 0.1033], ["S", "3a", 0, 0, 0.3536], ["S", "3a", 0, 0, 0.5201], ["S", "3a", 0, 0, 0.937]], "relaxed_in": "r²SCAN", "starting_structure": "a calculated one from the Alexandria database", "slab": {"atoms": 80, "thickness_A": 17.3, "surface_cell": {"a": 8.03, "b": 13.21, "gamma": 98.7}}}, "values": {"mean_surface_energy_J_per_m2": null, "ionisation_energy_eV": null, "electron_affinity_eV": null}, "ground_state": {"method": "r²SCAN", "program": "dft", "energy_above_hull_meV_per_atom": 27, "magnetic_order": "none"}, "notes_on_the_results": {"notes": ["As cut, the slab has an electric field inside, from a polar cut or from charge that passes between its sides, and it wasn't relaxed. Another termination of this face needn't have one. Such a field tilts a slab's levels, and makes its energy depend on its thickness. So its figures are unreliable, and none is given as a value.", "The remaining notes are on the crystal's structure and ground state.", "The crystal lies 27 meV per atom above another structure of this formula, a measured one (COD 9008672) in space group Fm-3m."], "on_the_method": {"known_error": "None applies, since it gives no value."}}, "run_times": {"this_property": ["The learned potential PET-OMat, first guess at the structure, which DFT may not use (8 atoms): 12 s on 4 vCPUs (AMD EPYC).", "The learned potential PET-OMat, screening and relaxations of candidate slabs, 5 runs (at most 128 atoms): from 55 s (1 face) to 5.1 min (14 faces) on 16 vCPUs, summing to 9.7 min.", "r²SCAN relaxation in a fixed cell, 3 runs (cell with vacuum, 4 steps): from 23 s (32 atoms, 8 k-points) to 46 s (72 atoms, 6 k-points) on 16 vCPUs (Intel Xeon), summing to 1.8 min.", "r²SCAN single point, 21 runs: from 15 s (32 atoms, 10 k-points, cell with vacuum) to 7.2 min (80 atoms, 35 k-points, cell with vacuum) on 16 vCPUs, summing to 38 min.", "r²SCAN single point, 8 runs: from 11 s (8 atoms, 72 k-points) to 38 s (48 atoms, 2 k-points, cell with vacuum) on 4 vCPUs (Intel Xeon), summing to 2.7 min.", "r²SCAN single point with band energies (72 atoms, 6 k-points, bands at 17 k-points, cell with vacuum): 2.5 min on 16 vCPUs (Intel Xeon).", "r²SCAN single point with band energies (8 atoms, 49 k-points, bands at 1 k-point): 6 s on 4 vCPUs (Intel Xeon).", "HSE06 single point with band energies (8 atoms, 49 k-points, bands at 2 k-points): 26 s on 16 vCPUs (Intel Xeon).", "HSE06 single point (48 atoms, 2 k-points, cell with vacuum): 58 s on 16 vCPUs (Intel Xeon).", "Together these used 14 vCPU-hours.", "These runs were for 8 cuts of its faces together."]}}